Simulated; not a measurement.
{"formula": "Sc4NiCu2Ag", "space_group": "R-3m", "property": "plasma frequency and Fermi velocity", "method": {"name": "r²SCAN", "program": "The DFT code and BoltzTraP2 26.3.1", "known_error": "In our tests on 28 metals, its plasma frequencies missed the measured ones by 13% in the median and were mostly too high, most of all in the magnets Fe and FeSn, at 1.7 and 2.6 times the measured."}, "notes": ["BoltzTraP2 interpolated the bands from 1030 irreducible k-points. The sums over the Fermi surface are at 300 K, without spin–orbit coupling. The plasma frequency is Drude's, unscreened. All electrons are taken to have one mean free path λ, which isn't calculated. Correlations that make electrons heavier are left out."], "structure": {"cell": {"a": 4.614, "c": 22.567}, "sites": [["Sc", "6c", 0, 0, 0.1187], ["Sc", "6c", 0, 0, 0.3698], ["Ni", "3a", 0, 0, 0], ["Cu", "6c", 0, 0, 0.2476], ["Ag", "3b", 0, 0, 0.5]], "relaxed_in": "r²SCAN", "starting_structure": "a calculated one from the Alexandria database"}, "values": {"plasma_frequency_eV": 4.78, "rms_fermi_velocity_1e5_m_per_s": 4.83, "resistivity_times_mean_free_path_1e-16_ohm_m2": 10.9, "lowest_plasma_frequency_eV": 4.67, "highest_plasma_frequency_eV": 4.83, "resistivity_times_mean_free_path_along_best_axis_1e-16_ohm_m2": 10.7, "resistivity_times_mean_free_path_along_worst_axis_1e-16_ohm_m2": 11.5}, "ground_state": {"method": "r²SCAN", "program": "dft", "energy_above_hull_meV_per_atom": 13, "magnetic_order": "none"}, "notes_on_the_results": {"notes": ["The plasma frequency is 4.83 eV in the ab plane and 4.67 along c, with a root mean square of 4.78. On their own k-mesh, these sums have 0.65 states per eV and atom at the Fermi level.", "The resistivity times λ is 10.7 × 10⁻¹⁶ Ω m² in the ab plane and 11.5 along c, with a harmonic mean of 10.9."]}, "run_times": {"this_property": ["r²SCAN single point with band energies, 2 runs (8 atoms, 392 k-points): 13 s (bands at 58 k-points) and 24 s (bands at 144 k-points) on 4 vCPUs (AMD EPYC).", "r²SCAN single point with band energies, 5 runs (8 atoms, 392 k-points): from 10 s (bands at 320 k-points) to 18 s (bands at 1,030 k-points) on 16 vCPUs (AMD EPYC), summing to 69 s.", "BoltzTraP2, band interpolation and Boltzmann transport, 4 runs (8 atoms, 5 bands): from 5 s (58 irreducible k-points) to 9 s (1,030 irreducible k-points) on 4 vCPUs (AMD EPYC), summing to 24 s.", "Together these used 22 vCPU-minutes."]}}